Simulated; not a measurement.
{"formula": "Sr2Cu3Au", "space_group": "Fmmm", "property": "orbital make-up of the electronic states", "method": {"name": "r²SCAN, with Löwdin's projections of the states", "program": "our DFT code", "known_error": "In our tests on 61 crystals, our DFT code and VASP agreed within 0.05 eV on a centre and 1 point on a share nine times in ten, but another choice of orbitals often changes a share by 10 to 60% of itself, and typically moves a centre by 0.1 eV, or by 0.3 for an early metal's d and 0.7 for a metal's p."}, "notes": ["Our DFT code projects the states on free atoms' orbitals, made orthogonal by Löwdin's method, and our own script averages over energy, so counts and shares are approximate.", "A shell's centre is the mean energy of the middle 80% of its filled states, over all its element's atoms, and its marks are the means around their 10% and 90% points. Its count includes its share of the bonds, so a formally empty shell has one too.", "Energies are from the Fermi level, and states are counted down to −12 eV. A shell may have gaps between its marks, so its centre is a mean and needn't be a level. Weight in a distant band can pull a mark far out, and the centre too.", "Densities of states are of both spins, and are converged to about 5%, except beside narrow peaks and in dips. Those at the Fermi level are averaged over about 0.1 eV, so beside a steep edge they take in its tail.", "The empty d shell of Sr is projected on for the shares, and not for the counts.", "The d shell of Sr is wide enough to take in part of the neighbours' states, so its weight at the Fermi level can be too high.", "These states are calculated without spin–orbit coupling, which would split Au 5d."], "caution": "Some of these results are doubtful; see the notes after them.", "structure": {"cell": {"a": 8.4, "b": 8.711, "c": 15.031}, "sites": [["Sr", "8f", 0.25, 0.25, 0.25], ["Sr", "8g", 0.2486, 0, 0], ["Cu", "8i", 0, 0, 0.3395], ["Cu", "16m", 0, 0.2414, 0.4194], ["Au", "8i", 0, 0, 0.167]], "relaxed_in": "r²SCAN", "starting_structure": "a calculated one from the Alexandria database"}, "values": {"filled_shells": {"Cu 3d": {"electrons_per_atom": 9.9, "centre_eV": -2.84, "lower_mark_eV": -3.6, "upper_mark_eV": -2.1}, "Au 5d": {"electrons_per_atom": 9.8, "centre_eV": -4.97, "lower_mark_eV": -5.4, "upper_mark_eV": -3.7}}, "states_at_the_fermi_level_per_eV_per_atom": 0.33, "mean_states_per_eV_per_atom_in_ranges_from_the_fermi_level": {"−1.5 to 0 eV": 0.32, "−0.3 to 0 eV": 0.31, "0 to 0.3 eV": 0.41, "0 to 1.5 eV": 0.58}, "shares_at_the_fermi_level_percent": {"Sr 4d": 37, "Cu 3d": 8, "Au 5d": 2, "the rest": 52}, "states_at_the_fermi_level_per_eV_per_atom_of_its_element": {"Sr 4d": 0.37, "Cu 3d": 0.055, "Au 5d": 0.045}}, "ground_state": {"method": "r²SCAN", "program": "our DFT code", "energy_above_hull_meV_per_atom": 55, "magnetic_order": "none"}, "notes_on_the_results": {"notes": ["Within 1.5 eV of the Fermi level the density of states, per eV and atom and averaged over about 0.1 eV, is highest (0.71) at +0.85 eV. Within 1.5 eV of the Fermi level it is lowest (0.26) at −0.35 eV.", "The rest of the states lies in shells that aren't named, such as most elements' outer s, or in no orbital, as between the atoms. At the Fermi level it is so large that the named shells are a poor description. Most metals' empty p shells aren't projected on, so their neighbours' counts and shares take in part of that weight."]}, "run_times": {"this_property": ["Our DFT code, r²SCAN single point with density of states, 2 runs (12 atoms, 7×7×7 k-mesh, 12×12×12 k-mesh for the density of states): 99 s to 1.8 min each on 16 vCPUs (Intel Xeon).", "Of these, the runs added for the analysis of the shells (methods run: r²SCAN) used 28 vCPU-minutes.", "Of these, the runs added for the analysis of the Fermi level (methods run: r²SCAN) used 26 vCPU-minutes.", "A calculation may also rest on runs that weren't added for it."]}}